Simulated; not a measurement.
{"formula": "Ti3AlC", "space_group": "Cmcm", "property": "orbital make-up of the electronic states", "method": {"name": "r²SCAN, with Löwdin's projections of the states", "program": "our DFT code", "known_error": "In our tests on 61 crystals, our DFT code and VASP agreed within 0.05 eV on a centre and 1 point on a share nine times in ten, but another choice of orbitals often changes a share by 10 to 60% of itself, and typically moves a centre by 0.1 eV, or by 0.3 for an early metal's d and 0.7 for a metal's p."}, "notes": ["Our DFT code projects the states on free atoms' orbitals, made orthogonal by Löwdin's method, and our own script averages over energy, so counts and shares are approximate.", "A shell's centre is the mean energy of the middle 80% of its filled states, over all its element's atoms, and its marks are the means around their 10% and 90% points. Its count includes its share of the bonds, so a formally empty shell has one too.", "Energies are from the Fermi level, and states are counted down to −17 eV. A shell may have gaps between its marks, so its centre is a mean and needn't be a level. Weight in a distant band can pull a mark far out, and the centre too.", "Densities of states are of both spins, and are converged to about 5%, except beside narrow peaks and in dips. Those at the Fermi level are averaged over about 0.1 eV, so beside a steep edge they take in its tail.", "The rest of the states lies in shells that aren't named, such as most elements' outer s, or in no orbital, as between the atoms. Most metals' empty p shells aren't projected on, so their neighbours' counts and shares take in part of that weight."], "structure": {"cell": {"a": 3.11, "b": 10.825, "c": 8.527}, "sites": [["Ti", "4c", 0, 0.0335, 0.25], ["Ti", "8f", 0, 0.3728, 0.0354], ["Al", "4c", 0, 0.7502, 0.25], ["C", "4a", 0, 0, 0]], "relaxed_in": "r²SCAN", "starting_structure": "a calculated one from the Open Quantum Materials Database"}, "values": {"filled_shells": {"Ti 3d": {"electrons_per_atom": 2.8, "centre_eV": -1.8, "lower_mark_eV": -5.0, "upper_mark_eV": -0.3}, "Al 3p": {"electrons_per_atom": 2.6, "centre_eV": -2.18, "lower_mark_eV": -5.1, "upper_mark_eV": -0.9}, "C 2p": {"electrons_per_atom": 3.4, "centre_eV": -3.43, "lower_mark_eV": -4.7, "upper_mark_eV": -2.1}}, "states_at_the_fermi_level_per_eV_per_atom": 0.66, "mean_states_per_eV_per_atom_in_ranges_from_the_fermi_level": {"−1.5 to 0 eV": 0.79, "−0.3 to 0 eV": 0.62, "0 to 0.3 eV": 0.62, "0 to 1.5 eV": 0.68}, "shares_at_the_fermi_level_percent": {"Ti 3d": 88, "Al 3p": 5, "C 2p": 2, "the rest": 5}, "states_at_the_fermi_level_per_eV_per_atom_of_its_element": {"Ti 3d": 0.96, "Al 3p": 0.17, "C 2p": 0.054}}, "ground_state": {"method": "r²SCAN", "program": "our DFT code", "energy_above_hull_meV_per_atom": 0, "magnetic_order": "none"}, "notes_on_the_results": {"notes": ["Within 1.5 eV of the Fermi level the density of states, per eV and atom and averaged over about 0.1 eV, is highest (1.24) at the lower end of that range. Within 1.5 eV of the Fermi level it is lowest (0.55) at −0.35 eV."]}, "run_times": {"this_property": ["Our DFT code, r²SCAN single point with density of states (10 atoms, 576 k-points, 3,872-point k-mesh for the density of states): 29 s on 16 vCPUs (AMD EPYC)."]}}